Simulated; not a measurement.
{"material": "amorphous Ge₂₂As₁₁Si₇Se₆₀", "family": "infrared chalcogenide glasses", "design": {"base": "Se", "second": "Ge", "second_percent": 22, "third": "As", "third_percent": 11, "fourth": "Si", "fourth_percent": 7}, "nominal_atomic_percent": {"As": 11.0, "Ge": 22.0, "Se": 60.0, "Si": 7.0}, "method": "One cell of this glass, which learned potentials quenched from the melt and DFT then relaxed. One cell's values scatter about the glass's. The melts were cooled under a load, which was chosen to bring six trial glasses near their measured densities. So fast a quench leaves more disorder than a real glass has, and the composition may really crystallise or unmix. VASP then calculated the cells in r²SCAN+rVV10 at one k-point, without spin. A cell counts as relaxed if no force is over 0.15 eV/Å. A learned potential proposes how the ions follow a strain or a field, and directions in which it slides are pinned. That can leave one cell's modulus a fifth too high. The moduli are Voigt's averages, an upper bound. Neighbours are counted within 0.4 Å of the sum of their covalent radii but not across four-membered rings, and their means are over the atoms. The mean bond length averages each kind of bond's median. The formation energy is from the elements' crystals and molecules, whose runs had their own cutoff and k-meshes, with no correction. The electrons' responses are plain r²SCAN's. The spectrum is of independent electrons on a finer mesh, with the empty bands raised by HSE06's shift. Tauc's line is fitted where α is 100,000 to 400,000 per cm. The index is at 1550 nm, from that spectrum alone. The index leaves out the defects' absorption, below the Tauc gap or under 0.25 eV in r²SCAN. A nearly gapless cell's index can be a fifth from the others'.", "check_against_measurements": {"summary": "Against measurements on chalcogenide films and glasses, this method's mean error, and its root-mean-square error in a change, were: density 3% low and 4% (32 cases, and 1 with no value); Young's modulus 14% low and 20% (32 cases); index 7% high and 11% (18 cases); dielectric constant κ 4% high and 24% (8 cases, and 2 with no value); Tauc gap 22% low and 29% (27 cases). Over amorphous materials of all sorts, they were 1% high and 2% for 50 bond lengths, and 1% high and 13% for 53 coordination numbers. Between like materials the Tauc gap did no better than predicting no change. There were too few cases to judge dielectric constant κ. No formation energy or thermal conductivity was compared.", "properties": {"density": {"bar": "met", "least_change_taken_as_resolved": "10%"}, "Young's modulus": {"bar": "missed, with an error in a change of 20%, against a bar of 13% and 44% for predicting no change", "least_change_taken_as_resolved": "22%"}, "refractive index": {"bar": "missed, with an error in a change of 11%, against a bar of 3.5% and 22% for predicting no change", "least_change_taken_as_resolved": "13%"}, "mean bond length": {"bar": "missed, with an error in a change of 2.7% among films, against a bar of 2% and 22% for predicting no change", "least_change_taken_as_resolved": "4%"}, "mean coordination number": {"bar": "missed, with an error in a change of 13% (15% among films), against a bar of 10% and 69% for predicting no change", "least_change_taken_as_resolved": "17%"}}, "failed": {"Tauc gap, between like materials": "an error in a change of 29%, against a bar of 9% and 24% for predicting no change"}}, "atoms_in_the_cell": {"As": 12, "Ge": 22, "Se": 61, "Si": 7}, "density_g_per_cm3": 4.086, "youngs_modulus_gpa": 19.911, "mean_coordination": 2.686, "mean_bond_length_angstrom": 2.378, "formation_energy_ev_per_atom": -0.202, "bulk_modulus_gpa": 13.64, "shear_modulus_gpa": 7.922, "failures": [], "structure_from_the_learned_potential": {"cubic_cell_side_angstrom": 14.528, "positions_angstrom": {"As": [[7.533, 3.529, 14.294], [7.324, 3.586, 4.772], [14.461, 13.525, 6.904], [4.894, 1.792, 1.943], [2.803, 8.036, 5.049], [4.887, 13.017, 5.981], [14.111, 11.013, 7.473], [8.666, 11.387, 10.415], [1.39, 0.468, 0.781], [7.007, 1.204, 0.668], [11.416, 4.408, 14.224], [3.197, 1.97, 0.072]], "Ge": [[6.816, 8.633, 11.162], [6.488, 1.124, 7.526], [13.845, 4.776, 8.123], [10.1, 5.799, 1.389], [2.121, 0.223, 3.111], [5.263, 6.475, 13.593], [5.97, 5.477, 8.116], [9.514, 5.792, 5.196], [0.142, 3.074, 4.588], [4.5, 8.566, 2.166], [14.223, 2.238, 0.942], [2.374, 11.151, 4.235], [1.941, 11.882, 12.02], [0.674, 1.219, 12.545], [3.843, 0.528, 12.664], [9.031, 7.071, 8.71], [12.321, 2.1, 13.843], [2.962, 8.305, 11.432], [1.325, 6.228, 5.767], [9.964, 14.302, 1.102], [7.394, 14.306, 10.745], [13.449, 5.739, 14.026]], "Se": [[12.129, 13.542, 1.732], [4.781, 9.768, 11.563], [2.033, 12.186, 9.678], [13.671, 7.473, 1.093], [6.031, 8.317, 0.494], [14.392, 13.125, 12.377], [4.536, 14.385, 8.001], [0.961, 9.273, 4.219], [2.435, 1.225, 10.888], [13.411, 2.966, 6.598], [6.491, 12.353, 9.837], [9.98, 7.684, 14.475], [12.6, 14.065, 5.503], [12.972, 11.081, 9.609], [2.98, 6.497, 12.977], [2.125, 1.785, 4.906], [13.046, 2.327, 3.01], [10.605, 7.889, 10.306], [2.497, 7.673, 9.175], [0.621, 5.223, 3.741], [11.141, 6.253, 3.456], [14.02, 6.901, 7.089], [8.185, 10.083, 12.406], [6.944, 6.412, 11.97], [7.206, 8.637, 8.811], [8.591, 1.095, 2.513], [9.858, 12.892, 7.784], [0.883, 4.246, 9.832], [13.091, 2.14, 11.627], [1.324, 9.662, 12.578], [9.399, 13.37, 11.589], [2.832, 4.772, 6.816], [13.489, 6.753, 11.881], [9.032, 12.174, 0.648], [0.841, 12.752, 3.534], [9.55, 3.477, 5.684], [3.137, 11.395, 6.469], [12.302, 10.41, 6.057], [5.758, 3.244, 6.676], [4.548, 4.467, 9.948], [11.507, 9.928, 2.573], [7.181, 6.01, 4.86], [8.223, 4.921, 9.107], [3.769, 12.714, 13.251], [10.192, 1.067, 13.644], [3.426, 6.752, 3.036], [4.248, 10.793, 2.624], [4.414, 14.131, 2.822], [6.581, 11.367, 6.411], [5.242, 4.287, 14.464], [0.715, 4.252, 0.016], [10.22, 7.48, 6.674], [8.152, 1.397, 9.156], [9.604, 12.174, 4.368], [10.185, 4.669, 12.24], [13.734, 0.088, 8.95], [6.014, 1.294, 11.999], [7.456, 0.322, 5.509], [12.136, 10.514, 13.714], [11.717, 4.492, 9.118], [8.003, 4.823, 1.75]], "Si": [[8.314, 12.81, 6.123], [11.212, 11.567, 1.012], [11.603, 5.932, 10.892], [11.187, 12.371, 5.989], [2.706, 5.357, 9.045], [14.366, 12.79, 10.089], [11.855, 8.781, 0.645]]}}, "structure_relaxed_by_dft": {"cubic_cell_side_angstrom": 14.505, "positions_angstrom": {"As": [[7.42, 3.623, 14.299], [7.33, 3.581, 4.812], [14.477, 13.597, 6.736], [4.855, 1.803, 2.003], [2.945, 7.946, 5.121], [4.794, 13.072, 5.951], [14.139, 11.041, 7.329], [8.664, 11.248, 10.42], [1.387, 0.453, 0.787], [6.959, 1.272, 0.693], [11.391, 4.395, 14.24], [3.187, 2.009, 0.073]], "Ge": [[6.746, 8.566, 11.179], [6.47, 1.142, 7.551], [13.833, 4.793, 8.081], [10.061, 5.793, 1.443], [2.128, 0.097, 3.092], [5.224, 6.661, 13.774], [5.924, 5.467, 8.247], [9.533, 5.822, 5.209], [0.157, 3.07, 4.555], [5.47, 8.624, 3.033], [14.187, 2.207, 0.916], [2.434, 11.048, 4.102], [1.898, 11.841, 11.958], [0.598, 1.138, 12.52], [3.819, 0.515, 12.678], [9.006, 7.083, 8.707], [12.267, 2.079, 13.801], [2.958, 8.244, 11.43], [1.429, 6.166, 5.739], [9.908, 14.323, 1.05], [7.39, 14.231, 10.698], [13.417, 5.725, 14.023]], "Se": [[12.076, 13.525, 1.637], [4.732, 9.766, 11.523], [2.029, 12.164, 9.623], [13.625, 7.481, 1.098], [6.105, 8.338, 0.618], [14.293, 13.07, 12.281], [4.55, 14.366, 8.076], [1.001, 9.187, 4.378], [2.394, 1.239, 10.915], [13.366, 2.988, 6.557], [6.534, 12.281, 9.741], [9.927, 7.622, 14.434], [12.526, 14.159, 5.461], [12.92, 11.12, 9.427], [2.95, 6.473, 12.983], [2.1, 1.694, 4.888], [13.006, 2.339, 2.977], [10.575, 7.892, 10.316], [2.755, 7.535, 9.139], [0.708, 5.182, 3.706], [11.156, 6.311, 3.472], [14.075, 6.896, 7.039], [8.093, 10.042, 12.434], [6.715, 6.354, 11.94], [7.188, 8.649, 8.821], [8.619, 1.208, 2.478], [9.813, 12.778, 7.722], [0.817, 4.244, 9.859], [13.057, 2.121, 11.58], [1.271, 9.628, 12.49], [9.387, 13.283, 11.548], [2.795, 4.601, 6.833], [13.439, 6.761, 11.89], [8.929, 12.209, 0.628], [0.8, 12.67, 3.547], [9.581, 3.493, 5.681], [3.064, 11.461, 6.404], [12.363, 10.479, 5.86], [5.773, 3.294, 6.717], [4.505, 4.152, 9.899], [11.369, 9.912, 2.531], [7.195, 6.022, 4.884], [8.218, 4.925, 9.11], [3.647, 12.697, 13.301], [10.119, 1.085, 13.547], [3.741, 6.844, 3.171], [4.021, 10.703, 2.46], [4.433, 14.021, 2.656], [6.514, 11.4, 6.246], [5.158, 4.371, 0.018], [0.705, 4.23, 0.021], [10.24, 7.505, 6.694], [8.155, 1.396, 9.167], [9.58, 12.283, 4.275], [10.153, 4.68, 12.245], [13.801, 0.154, 8.835], [6.0, 1.235, 11.977], [7.436, 0.387, 5.513], [12.026, 10.482, 13.656], [11.705, 4.501, 9.092], [7.972, 4.823, 1.818]], "Si": [[8.269, 12.815, 6.047], [11.101, 11.552, 0.964], [11.572, 5.927, 10.88], [11.171, 12.407, 5.908], [2.717, 5.211, 9.054], [14.326, 12.802, 9.973], [11.783, 8.746, 0.623]]}}, "run_times": ["melt and quench on a learned NEP in LAMMPS, and an anneal on PET-MAD-S 1.6, 6 runs (98 to 102 atoms): 1,086 to 1,148 s each on 4 vCPUs (AMD EPYC).", "r²SCAN+rVV10 relaxation in VASP, 6 runs (98 to 102 atoms): 274 to 1,405 s each on 16 vCPUs (AMD EPYC, Intel Xeon).", "r²SCAN response to a field in VASP, 4 runs (98 to 102 atoms): 2,066 to 3,154 s each on 16 vCPUs (AMD EPYC).", "r²SCAN+rVV10 force constants in VASP, 4 runs (98 to 102 atoms): 521 to 722 s each on 16 vCPUs (AMD EPYC).", "r²SCAN+rVV10 elastic constants in VASP, 6 runs (98 to 102 atoms): 720 to 1,209 s each on 16 vCPUs (AMD EPYC, Intel Xeon).", "HSE06 levels in VASP, 4 runs (98 to 102 atoms): 195 to 225 s each on 16 vCPUs (AMD EPYC).", "r²SCAN optical spectrum in VASP, 4 runs (98 to 102 atoms): 500 to 661 s each on 16 vCPUs (AMD EPYC)."]}